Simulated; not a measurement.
{"formula": "MnS", "space_group": "F-43m", "property": "the optical frequencies, with the atoms that move in each", "method": {"name": "lattice dynamics at Γ, starting from the crystal as relaxed in LDA", "program": "our DFT code", "run_in": "LDA", "as_run": ["Our DFT code calculated the vibrations at Γ by perturbation theory in LDA, for the relaxed crystal, in its magnetic order."], "in_general": "The harmonic frequencies at the zone centre of the primitive cell are calculated in the ground state's own method and magnetic order, for a metal or an insulator. They leave out the longitudinal shift, anharmonicity and the rest of the zone, so they can't show that a crystal is stable. Against 15 or more crystals' measurements, r²SCAN's and HSE06's highest frequency was typically 2 or 3% off, more if soft. Our DFT code gives the force constants, or VASP the forces on displaced atoms, from which our own scripts take them. The scripts impose the crystal's symmetry and the acoustic sum rule, and find the modes.", "caveats": ["The ground state's runs didn't search the filling of the open d or f shell, so a state of lower energy, perhaps with a gap, may have been missed."]}, "notes": ["Our DFT code calculated the vibrations at Γ by perturbation theory in LDA, for the relaxed crystal, in its magnetic order."], "values": {"lowest_optical_vibration_at_Γ_in_cm⁻¹": 464, "highest_vibration_at_Γ_without_the_longitudinal_shift_in_cm⁻¹": 464}, "structure": {"cell": {"a": 4.868}, "sites": [["Mn", "4a", 0, 0, 0], ["S", "4c", 0.25, 0.25, 0.25]], "relaxed_in": "LDA", "starting_structure": "a measured one from the Crystallography Open Database"}, "notes_on_the_results": {"notes": ["Optical vibrations at Γ in cm⁻¹: 464 (×3). Its kinetic energy is 63% S and 37% Mn.", "Each element's frequency in cm⁻¹, if one of its atoms moved in every primitive cell, all in step, with the other atoms held, as a root mean square over sites and directions: Mn 282 and S 369. That leaves out the forces between an atom and its own copies, the nearest 3.4 Å away, so an atom that moved alone could be far faster. The root mean square of all the frequencies at Γ, with the three acoustic ones as zero, is 328 cm⁻¹."]}, "run_times": {"this_calculation": ["Our DFT code, LDA DFPT Γ-point phonons with their ground state (2 atoms, 19×19×19 k-mesh, spin-polarised): 24 s on 16 vCPUs (Intel Xeon)."]}}